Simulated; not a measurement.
{"formula": "KBaInAs2", "space_group": "C2/m", "property": "orbital make-up of the electronic states", "method": {"name": "r²SCAN+rVV10, with Löwdin's projections of the states", "program": "our DFT code", "known_error": "In our tests on 61 crystals, our DFT code and VASP agreed within 0.05 eV on a centre and 1 point on a share nine times in ten, but another choice of orbitals often changes a share by 10 to 60% of itself, and typically moves a centre by 0.1 eV, or by 0.3 for an early metal's d and 0.7 for a metal's p."}, "notes": ["Our DFT code projects the states on free atoms' orbitals, made orthogonal by Löwdin's method, and our own script averages over energy, so counts and shares are approximate.", "A shell's centre is the mean energy of the middle 80% of its filled states, over all its element's atoms, and its marks are the means around their 10% and 90% points. Its count includes its share of the bonds, so a formally empty shell has one too.", "Energies are from the valence-band top, and states are counted down to −17 eV. A shell may have gaps between its marks, so its centre is a mean and needn't be a level. Weight in a distant band can pull a mark far out, and the centre too.", "The shares of the highest filled and the lowest empty state are means over any states that are degenerate with them. Those within 0.3 eV can differ, since a flatter band nearby can outweigh that state.", "The rest of the states lies in shells that aren't named, such as most elements' outer s, or in no orbital, as between the atoms. Most metals' empty p shells aren't projected on, so their neighbours' counts and shares take in part of that weight.", "The empty d shell of Ba is projected on for the shares, and not for the counts.", "The d shell of Ba is wide enough to take in part of the neighbours' states, so its weight in the filled states can be too high.", "These states are calculated without spin–orbit coupling, which would split Ba 5p and In 5p."], "caution": "The crystal's structure or ground state is in some doubt; see the notes after the results.", "structure": {"cell": {"a": 17.326, "b": 4.551, "c": 9.447, "beta": 115.91}, "sites": [["K", "4i", 0.0806, 0, 0.4222], ["Ba", "4i", 0.2346, 0, 0.1879], ["In", "4i", 0.439, 0, 0.1028], ["As", "4i", 0.1245, 0, 0.8106], ["As", "4i", 0.3904, 0, 0.7882]], "relaxed_in": "r²SCAN+rVV10", "starting_structure": "a calculated one from the Alexandria database"}, "values": {"filled_shells": {"K 3p": {"electrons_per_atom": 6.0, "centre_eV": -14.52, "lower_mark_eV": -14.6, "upper_mark_eV": -14.4}, "Ba 5p": {"electrons_per_atom": 6.0, "centre_eV": -13.35, "lower_mark_eV": -13.6, "upper_mark_eV": -12.5}, "In 5s": {"electrons_per_atom": 1.1, "centre_eV": -5.57, "lower_mark_eV": -10.4, "upper_mark_eV": -4.3}, "In 5p": {"electrons_per_atom": 1.8, "centre_eV": null, "lower_mark_eV": null, "upper_mark_eV": -1.4}, "As 4s": {"electrons_per_atom": 1.7, "centre_eV": -9.81, "lower_mark_eV": -11.2, "upper_mark_eV": -7.2}, "As 4p": {"electrons_per_atom": 4.3, "centre_eV": -1.58, "lower_mark_eV": -4.1, "upper_mark_eV": -0.5}}, "shares_within_0.3_eV_of_the_valence_band_top_percent": {"As 4p": 86, "Ba 5d": 8, "In 5p": 1, "the rest": 4}, "shares_within_0.3_eV_of_the_conduction_band_bottom_percent": {"As 4p": 26, "As 4s": 17, "In 5s": 14, "Ba 5d": 6, "In 5p": 5, "the rest": 32}, "shares_of_the_highest_filled_state_percent": {"As 4p": 93, "Ba 5d": 4, "the rest": 4}, "shares_of_the_lowest_empty_state_percent": {"As 4s": 22, "As 4p": 19, "In 5s": 12, "Ba 5d": 4, "In 5p": 4, "the rest": 39}}, "ground_state": {"method": "r²SCAN+rVV10", "program": "our DFT code", "energy_above_hull_meV_per_atom": 52, "magnetic_order": "none"}, "repeats": [{"of": "the analysis of the shells", "report": ["Where the record gives no value, any figure that this repeat has for it isn't a value either.", "Our own script projected VASP's r²SCAN+rVV10 states of our DFT code's structure on free atoms' orbitals, made orthogonal by Löwdin's method, so counts and shares are approximate.", "Filled states per atom, of the shells that this analysis covers, with their centre, and in brackets their mean energies around the 10% and the 90% mark: K 3p, 6.0 electrons at −14.54 eV (−14.66 to −14.43); Ba 5p, 6.0 electrons at −13.34 eV (−13.55 to −12.54); In 5s, 1.1 electrons at −5.53 eV (−10.34 to −4.24); In 5p, 1.8 electrons at −3.85 eV (−10.48 to −1.37); As 4s, 1.7 electrons at −9.82 eV (−11.29 to −7.34); As 4p, 4.4 electrons at −1.59 eV (−4.16 to −0.53).", "Energies are from the valence-band top, and states are counted down to −17 eV. A shell may have gaps between its marks, and a little weight in a distant band can pull either one far out.", "The highest energy at which K 3p holds most of the states is −14.40 eV, and the next band begins 0.80 eV above that. The highest energy at which Ba 5p holds most of the states is −13.10 eV, and the next band begins 2.25 eV above that."]}, {"of": "the analysis of the band edges", "report": ["Where the record gives no value, any figure that this repeat has for it isn't a value either.", "Our own script projected VASP's r²SCAN+rVV10 states of our DFT code's structure on free atoms' orbitals, made orthogonal by Löwdin's method, so counts and shares are approximate.", "States within 0.3 eV of the valence-band top: 86% As 4p, 8% Ba 5d, 1% In 5p and 4% in other orbitals. The highest filled state itself is 92% As 4p, 4% Ba 5d and 4% in other orbitals. The d shell of Ba is wide enough to take in part of its neighbours' states, so its share can be too high.", "States within 0.3 eV of the conduction-band bottom: 26% As 4p, 17% As 4s, 14% In 5s, 6% Ba 5d, 5% In 5p and 33% in other orbitals. The lowest empty state itself is 21% As 4s, 18% As 4p, 12% In 5s, 4% Ba 5d, 4% In 5p and 40% in other orbitals.", "The analysis covers only Ba 5d, In 5s, In 5p, As 4s and As 4p, so any other shell, such as the s of K and Ba, counts among the other orbitals, however large its part."]}], "notes_on_the_results": {"notes": ["Part of In 5p lies far down, among the s bands, which pull its lower mark down to −10.5 eV, and can pull its centre too, which comes out at −3.93 eV, so neither is given as a value.", "The highest energy at which K 3p holds most of the states is −14.37 eV, and the next band begins 0.75 eV above that. The highest energy at which Ba 5p holds most of the states is −13.12 eV, and the next band begins 2.30 eV above that.", "The remaining notes are on the crystal's structure and ground state.", "The crystal's relaxation moved far from the starting structure.", "In r²SCAN+rVV10, a gap as narrow as this crystal's is often half the real one, or less."]}, "run_times": {"this_property": ["Our DFT code, r²SCAN+rVV10 single point with density of states, 2 runs (10 atoms, 196 k-points, 1,183-point k-mesh for the density of states): 31 s to 2.3 min each on 16 vCPUs.", "Of these, the runs added for the analysis of the shells (methods run: r²SCAN+rVV10) used 36 vCPU-minutes.", "Of these, the runs added for the analysis of the band edges (methods run: r²SCAN+rVV10) used 8.3 vCPU-minutes.", "A calculation may also rest on runs that weren't added for it."]}}